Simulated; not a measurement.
{"formula": "BaCaPd", "space_group": "P2_1/m", "property": "Bader charges", "method": {"name": "r²SCAN, with Bader's analysis of the density", "program": "our DFT code", "known_error": "In our tests on over 100 crystals, our DFT code's and VASP's mean charges of an element differed by 0.01 e in the median, and by about 0.3 e at most, in perchlorates, where our DFT code's match a calculation with all the electrons."}, "notes": ["A Bader charge is not an oxidation state: in a salt it's usually smaller, and in an alloy it also counts how the atoms share the space.", "Our own script averages the atoms' charges, and gives any maximum of the density on a bond between two like atoms of a non-metal or metalloid to those atoms.", "Electrons between the atoms, as in an electride, count as an atom's unless the density has a maximum there."], "structure": {"cell": {"a": 5.82, "b": 5.533, "c": 6.504, "beta": 99.96}, "sites": [["Ba", "2e", 0.2145, 0.25, 0.3982], ["Ca", "2e", 0.6992, 0.25, 0.9969], ["Pd", "2e", 0.1675, 0.25, 0.8642]], "relaxed_in": "r²SCAN", "starting_structure": "a calculated one from the Alexandria database"}, "values": {"mean_charges_e": {"Ba": 0.93, "Ca": 1.19, "Pd": -2.12}, "mean_basin_volumes_Å3": {"Ba": 36.8, "Ca": 18.7, "Pd": 47.7}}, "ground_state": {"method": "r²SCAN", "program": "our DFT code", "energy_above_hull_meV_per_atom": 68, "magnetic_order": "none"}, "run_times": {"this_property": ["Our DFT code, r²SCAN single point with Bader charges (6 atoms, 432 k-points): 40 s on 4 vCPUs (AMD EPYC)."]}}